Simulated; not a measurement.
{"formula": "Sc2Pd9Zn", "space_group": "P4/mmm", "property": "orbital make-up of the electronic states", "method": {"name": "r²SCAN, with Löwdin's projections of the states", "program": "our DFT code", "known_error": "In our tests on 61 crystals, our DFT code and VASP agreed within 0.05 eV on a centre and 1 point on a share nine times in ten, but another choice of orbitals often changes a share by 10 to 60% of itself, and typically moves a centre by 0.1 eV, or by 0.3 for an early metal's d and 0.7 for a metal's p."}, "notes": ["Our DFT code projects the states on free atoms' orbitals, made orthogonal by Löwdin's method, and our own script averages over energy, so counts and shares are approximate.", "A shell's centre is the mean energy of the middle 80% of its filled states, over all its element's atoms, and its marks are the means around their 10% and 90% points. Its count includes its share of the bonds, so a formally empty shell has one too.", "In our tests against measurement (in arXiv:1505.05245 and arXiv:2007.11150), r²SCAN put the d states of Zn and Cd 1.6 to 3.2 eV too high.", "Energies are from the Fermi level, and states are counted down to −12 eV, or −17 for Sc 3d and Zn 3d. A shell may have gaps between its marks, so its centre is a mean and needn't be a level. Weight in a distant band can pull a mark far out, and the centre too.", "Densities of states are of both spins, and are converged to about 5%, except beside narrow peaks and in dips. Those at the Fermi level are averaged over about 0.1 eV, so beside a steep edge they take in its tail.", "The rest of the states lies in shells that aren't named, such as most elements' outer s, or in no orbital, as between the atoms. Most metals' empty p shells aren't projected on, so their neighbours' counts and shares take in part of that weight.", "The d shell of Sc is wide enough to take in part of the neighbours' states, so its weight in the filled states and at the Fermi level can be too high."], "structure": {"cell": {"a": 3.947, "c": 11.798}, "sites": [["Sc", "2g", 0, 0, 0.3277], ["Pd", "1c", 0.5, 0.5, 0], ["Pd", "2e", 0, 0.5, 0.5], ["Pd", "2h", 0.5, 0.5, 0.332], ["Pd", "4i", 0, 0.5, 0.1613], ["Zn", "1a", 0, 0, 0]], "relaxed_in": "r²SCAN", "starting_structure": "a calculated one from the Alexandria database"}, "values": {"filled_shells": {"Sc 3d": {"electrons_per_atom": 1.7, "centre_eV": -2.56, "lower_mark_eV": -4.5, "upper_mark_eV": -0.4}, "Pd 4d": {"electrons_per_atom": 9.4, "centre_eV": -2.67, "lower_mark_eV": -4.4, "upper_mark_eV": -0.9}, "Zn 3d": {"electrons_per_atom": 10.0, "centre_eV": -6.88, "lower_mark_eV": -7.0, "upper_mark_eV": -6.3}}, "states_at_the_fermi_level_per_eV_per_atom": 0.77, "mean_states_per_eV_per_atom_in_ranges_from_the_fermi_level": {"−1.5 to 0 eV": 1.17, "−0.3 to 0 eV": 1.07, "0 to 0.3 eV": 0.48, "0 to 1.5 eV": 0.22}, "shares_at_the_fermi_level_percent": {"Pd 4d": 73, "Sc 3d": 9, "the rest": 18}, "states_at_the_fermi_level_per_eV_per_atom_of_its_element": {"Sc 3d": 0.4, "Pd 4d": 0.74, "Zn 3d": 0.014}}, "ground_state": {"method": "r²SCAN", "program": "our DFT code", "energy_above_hull_meV_per_atom": 21, "magnetic_order": "none"}, "notes_on_the_results": {"notes": ["Within 1.5 eV of the Fermi level the density of states, per eV and atom and averaged over about 0.1 eV, is highest (2.17) at the lower end of that range. Within 1.5 eV of the Fermi level it is lowest (0.085) at +1.20 eV."]}, "run_times": {"this_property": ["Our DFT code, r²SCAN single point with density of states (12 atoms, 243 k-points, 1,734-point k-mesh for the density of states): 22 s on 16 vCPUs (AMD EPYC)."]}}